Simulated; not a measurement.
{"formula": "Ca2Co2GeC", "space_group": "Immm", "property": "Bader charges", "method": {"name": "r²SCAN, with Bader's analysis of the density", "program": "our DFT code", "known_error": "In our tests on over 100 crystals, our DFT code's and VASP's mean charges of an element differed by 0.01 e in the median, and by about 0.3 e at most, in perchlorates, where our DFT code's match a calculation with all the electrons."}, "notes": ["A Bader charge is not an oxidation state: in a salt it's usually smaller, and in an alloy it also counts how the atoms share the space.", "Our own script averages the atoms' charges, and gives any maximum of the density on a bond between two like atoms of a non-metal or metalloid to those atoms.", "Electrons between the atoms, as in an electride, count as an atom's unless the density has a maximum there.", "The remaining notes are on the crystal's structure and ground state.", "r²SCAN puts the magnetic metals Cr, Fe and Co too low in energy beside many of their compounds, so one that has been made can seem unstable, most of all where that element is among its competing phases.", "r²SCAN can give a metal moments that are too large, or that the real one lacks, and can choose the wrong order."], "values": {"mean_charges_e": {"Ca": 1.4, "Co": -0.35, "Ge": -0.69, "C": -1.41}, "mean_basin_volumes_Å3": {"Ca": 14.1, "Co": 18.2, "Ge": 25.0, "C": 15.5}}, "structure": {"cell": {"a": 3.94, "b": 6.007, "c": 8.884}, "sites": [["Ca", "4i", 0, 0, 0.3129], ["Co", "4g", 0, 0.2079, 0], ["Ge", "2b", 0, 0.5, 0.5], ["C", "2d", 0.5, 0, 0.5]], "relaxed_in": "r²SCAN", "starting_structure": "a calculated one, made by putting other elements into a structure from the Materials Project or the Crystallography Open Database and relaxing it with the learned potential PET-OMat"}, "ground_state": {"method": "r²SCAN", "program": "our DFT code", "energy_above_hull_meV_per_atom": 66, "magnetic_order": "antiferromagnetic"}, "run_times": {"this_property": ["Our DFT code, r²SCAN single point with Bader charges (12 atoms, 540 k-points, spin-polarised): 97 s on 16 vCPUs (AMD EPYC)."]}}